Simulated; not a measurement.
{"formula": "Rb7NbAs4", "space_group": "Pmn2_1", "property": "spin–orbit splittings at the band edges", "method": {"name": "r²SCAN with spin–orbit coupling", "program": "dft", "known_error": "In our tests on 11 semiconductors with no atom heavier than tellurium, r²SCAN's split-off energies were typically 5% under the measured ones (in Carrier and Wei, arXiv:cond-mat/0403409), while its gaps are usually too narrow, and its spin splittings have had only one test against measurement (Sakano et al., arXiv:1205.3005)."}, "notes": ["The bands, and so the gap, were made self-consistent with spin–orbit coupling, with no atom moved.", "Coordinates of k are in the reciprocal axes of the conventional cell.", "The remaining notes are on the crystal's structure and ground state.", "The gap in r²SCAN+rVV10 is typically 20 to 30% too narrow, by our tests."], "values": {"r²SCAN_gap_without_the_coupling_eV": 1.37, "r²SCAN_gap_with_the_coupling_eV": 1.36, "valence_top_at": "near k = (0.04, 0.5, 0)", "conduction_bottom_at": "near k = (0, 0.25, 0)", "valence_spin_splitting_meV": 6, "valence_spin_splitting_coefficient_α_eV_Å": 0.13, "conduction_spin_splitting_meV": 13, "conduction_spin_splitting_coefficient_α_eV_Å": "under 0.05"}, "measured": ["Measured: band gap 1.8 eV."], "structure": {"cell": {"a": 10.504, "b": 9.487, "c": 8.528}, "sites": [["Rb", "2a", 0, 0.0385, 0], ["Rb", "2a", 0, 0.3439, 0.2059], ["Rb", "2a", 0, 0.9107, 0.4694], ["Rb", "4b", 0.208, 0.5337, 0.4896], ["Rb", "4b", 0.2116, 0.1675, 0.6647], ["Nb", "2a", 0, 0.6787, 0.8676], ["As", "2a", 0, 0.423, 0.7921], ["As", "2a", 0, 0.6868, 0.1591], ["As", "4b", 0.199, 0.8068, 0.7747]], "relaxed_in": "r²SCAN+rVV10", "starting_structure": "a measured one from the Crystallography Open Database"}, "ground_state": {"method": "r²SCAN+rVV10", "program": "dft", "energy_above_hull_meV_per_atom": 0, "magnetic_order": "none"}, "notes_on_the_results": {"notes": ["Without the coupling, neither edge is a threefold level that lies clear of the other bands, so no split-off energy is given.", "Spins at the valence edge: the band's two branches lie 6.3 meV apart. The edge lies 0.025 Å⁻¹ from the zone-boundary point k = (0, 0.5, 0), where time reversal makes them meet, and 1.1 meV higher than the band there. Near that point they part by 2αk, with a linear coefficient α of 0.13 eV Å along [1 0 0] and next to nothing across it. The spins keep mostly to one axis, along [0 1 0]. Their component along it makes up 93% of their squared length, with each direction of k weighted by its splitting squared. Rashba's pattern makes up 76% of the spins' squared length, with the same weights.", "Spins at the conduction edge: the band's two branches lie 13 meV apart. The edge lies 0.166 Å⁻¹ from Γ, where time reversal makes them meet, and 11 meV lower than the band there. Near Γ they have no splitting that is linear in k, or one with a coefficient under 0.05 eV Å. The fit gives about 0.044, which is too small to be resolved here."]}, "run_times": {"this_property": ["r²SCAN single point, 2 runs (24 atoms): 24 s (3×3×3 k-mesh) and 85 s (54 k-points) on 4 vCPUs.", "r²SCAN single point with band energies, 3 runs (24 atoms, 3×3×3 k-mesh): from 40 s (bands at 7 k-points) to 3.6 min (bands at 48 k-points) on 4 vCPUs, summing to 6.3 min.", "r²SCAN+SOC single point with band energies (24 atoms, 3×3×3 k-mesh, with a search for the band edges over many further k-points): 4.2 min on 16 vCPUs (AMD EPYC).", "Together these used 99 vCPU-minutes."]}}